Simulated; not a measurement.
{"material": "amorphous SiO₂/largely crystalline HfO₂ with an oxide layer of 75% La and 25% Al", "family": "dipole layers between amorphous silica and largely crystalline hafnia", "design": {"dopant": "La", "codopant": "Al", "share": 25}, "added_cations_1e14_per_cm2": {"Al": 1.81, "La": 5.44}, "method": "Learned potentials made this structure. NEP89 quenched the two films, and PET-MAD relaxed them, and then, with every mass set to 25 u, melted the middle of the stack at 5000 K, held it at 3200 K for 4.5 ps, cooled it to 1400 K in 9 ps and then to 100 K, and relaxed it. r²SCAN at 500 eV (PAW, Γ point, dipole correction) then relaxed it for up to 12 steps, towards 0.12 eV/Å. Atoms tagged 0 stayed where the potentials put them, and those tagged 2 moved as one body. The undoped stacks' and crystalline oxides' values were calculated beforehand in the DFT code, with the same PAW files. A threshold shift is the vacuum step of a blank, which is the same stack with a layer of HfO₂, less this stack's.", "check_against_measurements": "This method missed its check: for six elements, differences between mean shifts were 0.32 V off, where 0.25 was allowed and predicting no change gives 0.44. That supports a large change's direction, and not its size. The other quantities are unchecked. Measured with Al alone, in other stacks: +40 mV for each 10¹⁴/cm² (Suarez-Segovia et al., IEEE Electron Device Letters), and +0.12 V for 0.56 nm of its oxide (Zheng et al., IEEE Transactions on Electron Devices, 2022).", "limits": "There is no silicon channel, gate metal or fixed charge, and the layer was put at the interface by hand. The potentials have no explicit long-range electrostatics. PET-MAD's energies favour large dipoles more than r²SCAN's do, so it probably exaggerates differences between layers. The slab's free faces can set its gap. The melt's height is fixed by an assumed volume for each oxide, which the added thickness mostly repeats.", "note": "This is one small glass. Its step scatters from glass to glass by 0.6 to 1.2 V, depending on the layer, so only the mean of many is a prediction. A state's shares are as the DFT code divides it among the atoms, and another division would give other shares.", "zero_of_the_shifts": "The blank only adds HfO₂ to HfO₂, which should shift nothing, yet its vacuum step lies 0.26 ± 0.05 V from that of the stack with no layer, for an unknown cause. So the zero of these shifts is unsure by about that much, and those from the blank were mostly more negative than the measured ones.", "threshold_shift_of_all_cells_V": {"mean": -0.486, "standard_error": 0.073, "cells": 128, "mean_from_the_stack_with_no_layer": -0.221}, "r2SCAN": {"vacuum_step_hafnia_less_silica_eV": -0.952, "slab_gap_eV": 3.988, "highest_filled_state_shares": {"O": 0.94, "Si": 0.0, "Hf": 0.05, "La": 0.01, "Al": 0.0}, "lowest_empty_state_shares": {"O": 0.54, "Si": 0.08, "Hf": 0.15, "La": 0.2, "Al": 0.02}, "threshold_shift_V": -0.417, "largest_force_left_eV_per_angstrom": 0.248, "dopants": {"Al": {"effective_coordination_number": 3.91, "oxygen_bond_angstrom": 1.772, "share_of_its_oxygens_on_Si": 0.62, "share_of_its_oxygens_on_Hf": 0.25}, "La": {"effective_coordination_number": 5.16, "oxygen_bond_angstrom": 2.4, "share_of_its_oxygens_on_Si": 0.44, "share_of_its_oxygens_on_Hf": 0.56}}, "Si_O_Si_bridges": 42, "oxygens_on_one_Si": 12, "O_O_bonds": 0}, "structure_from_the_learned_potentials": {"cell_angstrom": [10.5, 10.5, 29.0], "elements": "O O Si O O O O Si Si O O Si O O O Si O O Si Si Si O O Si O O O Si O O Si Si O O O O O Si Si O O O Si Si O O Si O O Si O O O O O O O O O Si O Si Si O O O O Si Si O O Si Hf O O O Hf Hf O O O Hf O Hf O Hf Hf O O Hf Hf O O O O Hf O O O O Hf Hf O Hf Hf O O O O O O O O O Hf Hf Hf Hf O O O O O Hf O O Hf O O O O Hf O O O Hf Hf O O O Hf O O O La La O O O O O O Al O O La La La O O Al O O La", "tags": "10001011101011000110110111110011001110110101000100010101111001010000100011221212111121222222212221121212211211221112122212211111111212221122122111111111111111111111", "positions_angstrom": [[2.101, 7.676, 13.889], [0.514, 7.755, 7.919], [7.578, 5.099, 5.957], [5.448, 2.96, 7.312], [1.195, 2.233, 12.775], [6.96, 9.418, 5.74], [1.49, 4.769, 14.102], [1.034, 8.881, 14.057], [3.037, 0.273, 9.529], [1.35, 4.02, 5.373], [4.429, 6.449, 14.031], [0.034, 3.964, 6.357], [1.97, 0.729, 10.698], [7.604, 2.354, 16.079], [3.249, 5.728, 5.603], [6.077, 6.374, 8.211], [7.47, 6.648, 5.384], [9.772, 6.303, 9.538], [1.018, 0.749, 12.055], [3.808, 7.034, 6.367], [4.666, 4.048, 11.1], [7.429, 1.338, 10.421], [5.039, 7.69, 5.539], [6.453, 1.648, 11.723], [9.41, 5.73, 14.832], [7.873, 9.267, 9.824], [5.71, 4.984, 11.839], [7.257, 7.87, 10.49], [6.71, 7.757, 7.644], [0.316, 5.029, 7.549], [7.901, 0.329, 9.201], [3.509, 7.424, 13.163], [4.504, 6.445, 7.741], [2.979, 3.756, 7.444], [10.079, 8.384, 13.598], [4.18, 9.927, 10.352], [1.044, 9.138, 15.656], [4.164, 3.02, 8.268], [0.236, 4.925, 15.201], [7.3, 2.027, 13.056], [4.05, 3.232, 5.12], [1.912, 6.007, 9.468], [5.555, 2.891, 5.705], [1.47, 3.115, 14.092], [9.461, 0.794, 8.551], [3.743, 1.508, 8.677], [9.966, 0.881, 7.022], [6.048, 8.302, 11.483], [0.534, 10.145, 6.709], [2.902, 4.169, 5.853], [2.411, 9.718, 8.449], [6.593, 6.598, 9.733], [6.595, 4.036, 5.193], [3.067, 4.408, 11.398], [0.008, 2.388, 6.745], [5.905, 0.176, 12.188], [8.361, 7.34, 11.607], [0.786, 5.914, 11.81], [3.196, 6.972, 11.623], [0.559, 6.25, 8.56], [9.084, 4.483, 5.792], [4.958, 9.473, 11.679], [1.488, 8.949, 7.363], [4.668, 3.998, 9.466], [8.576, 0.774, 6.212], [6.12, 1.372, 5.53], [6.996, 5.216, 7.493], [7.029, 0.372, 6.466], [2.231, 5.781, 11.066], [2.605, 8.134, 6.477], [6.599, 0.377, 8.091], [6.583, 7.89, 6.02], [1.813, 1.86, 18.538], [0.458, 7.535, 18.407], [6.531, 5.586, 23.871], [1.612, 0.338, 22.065], [1.709, 5.695, 18.554], [2.723, 9.084, 22.347], [8.069, 3.939, 18.202], [9.389, 3.836, 21.867], [9.374, 0.297, 14.893], [9.568, 1.631, 16.194], [2.993, 2.111, 20.249], [9.259, 3.902, 19.81], [4.089, 2.088, 23.836], [9.393, 7.197, 19.667], [0.137, 0.334, 23.453], [4.142, 0.338, 21.871], [9.338, 2.087, 23.827], [2.726, 2.087, 22.356], [7.973, 5.585, 22.344], [9.336, 5.59, 23.823], [6.533, 9.08, 23.872], [0.114, 5.407, 19.741], [1.28, 2.086, 23.88], [5.388, 0.332, 23.456], [4.14, 3.834, 21.872], [8.404, 6.848, 17.942], [5.589, 3.672, 14.53], [6.859, 3.833, 22.065], [4.542, 7.485, 19.762], [5.386, 7.332, 23.45], [5.422, 5.554, 19.654], [5.387, 3.834, 23.457], [7.975, 2.084, 22.349], [1.006, 1.437, 16.752], [8.107, 5.648, 20.249], [1.61, 3.836, 22.066], [3.199, 6.968, 18.145], [6.179, 5.73, 16.16], [9.387, 7.334, 21.86], [6.859, 0.334, 22.062], [5.452, 3.701, 17.823], [3.388, 0.603, 18.087], [6.91, 2.152, 18.219], [0.134, 3.835, 23.455], [5.998, 9.137, 16.812], [2.723, 5.587, 22.35], [1.279, 5.588, 23.874], [9.391, 0.339, 21.865], [2.892, 5.468, 20.243], [4.137, 7.333, 21.866], [6.532, 2.082, 23.876], [4.59, 0.279, 19.771], [8.149, 2.07, 20.166], [0.85, 0.077, 19.168], [9.531, 0.462, 19.724], [5.534, 2.129, 19.802], [7.408, 8.658, 15.451], [5.859, 7.605, 18.093], [4.112, 8.972, 12.965], [0.134, 7.335, 23.447], [8.754, 9.108, 20.04], [1.606, 7.336, 22.055], [4.089, 9.083, 23.822], [7.973, 9.084, 22.342], [4.264, 3.815, 19.675], [4.155, 9.06, 16.243], [6.857, 7.334, 22.054], [1.281, 9.082, 23.872], [6.737, 5.627, 18.052], [9.338, 9.086, 23.817], [4.088, 5.588, 23.827], [0.122, 2.523, 19.407], [6.632, 5.618, 13.824], [8.352, 9.938, 13.162], [3.087, 9.041, 20.104], [6.062, 0.28, 18.004], [2.792, 2.688, 14.876], [8.753, 0.897, 17.904], [0.879, 5.382, 16.608], [0.01, 3.229, 15.031], [6.496, 2.186, 14.713], [5.604, 9.136, 20.15], [1.629, 10.219, 13.246], [4.075, 4.635, 15.921], [2.133, 9.063, 17.823], [3.433, 0.406, 15.151], [5.578, 0.741, 15.061], [2.717, 3.837, 18.17], [9.865, 6.595, 11.198], [5.107, 2.492, 11.457], [10.013, 0.329, 11.82], [9.444, 7.78, 16.096]]}, "structure_after_r2SCAN": {"cell_angstrom": [10.5, 10.5, 29.0], "elements": "O O Si O O O O Si Si O O Si O O O Si O O Si Si Si O O Si O O O Si O O Si Si O O O O O Si Si O O O Si Si O O Si O O Si O O O O O O O O O Si O Si Si O O O O Si Si O O Si Hf O O O Hf Hf O O O Hf O Hf O Hf Hf O O Hf Hf O O O O Hf O O O O Hf Hf O Hf Hf O O O O O O O O O Hf Hf Hf Hf O O O O O Hf O O Hf O O O O Hf O O O Hf Hf O O O Hf O O O La La O O O O O O Al O O La La La O O Al O O La", "tags": "10001011101011000110110111110011001110110101000100010101111001010000100011221212111121222222212221121212211211221112122212211111111212221122122111111111111111111111", "positions_angstrom": [[2.248, 7.554, 13.661], [0.514, 7.755, 7.919], [7.578, 5.099, 5.957], [5.448, 2.96, 7.312], [1.337, 2.128, 12.742], [6.96, 9.418, 5.74], [1.591, 4.72, 13.963], [1.112, 8.688, 13.625], [3.048, 0.278, 9.48], [1.35, 4.02, 5.373], [4.609, 6.431, 13.783], [0.034, 3.964, 6.357], [1.979, 0.782, 10.589], [7.733, 2.408, 15.823], [3.249, 5.728, 5.603], [6.077, 6.374, 8.211], [7.47, 6.648, 5.384], [9.922, 6.479, 9.704], [1.023, 0.731, 11.914], [3.808, 7.034, 6.367], [4.706, 4.019, 11.036], [7.45, 1.315, 10.344], [5.039, 7.69, 5.539], [6.469, 1.655, 11.607], [9.431, 5.674, 14.289], [7.957, 9.231, 9.789], [5.832, 4.907, 11.682], [7.342, 7.797, 10.429], [6.71, 7.757, 7.644], [0.316, 5.029, 7.549], [7.931, 0.29, 9.163], [3.658, 7.363, 12.923], [4.504, 6.445, 7.741], [2.979, 3.756, 7.444], [10.334, 8.186, 12.75], [4.209, 9.932, 10.243], [0.827, 8.886, 15.191], [4.164, 3.02, 8.268], [0.213, 4.919, 14.877], [7.376, 2.03, 12.884], [4.05, 3.232, 5.12], [1.98, 5.929, 9.34], [5.555, 2.891, 5.705], [1.556, 3.078, 14.014], [9.461, 0.794, 8.551], [3.743, 1.508, 8.677], [9.966, 0.881, 7.022], [6.095, 8.316, 11.328], [0.534, 10.145, 6.709], [2.902, 4.169, 5.853], [2.411, 9.718, 8.449], [6.638, 6.537, 9.704], [6.595, 4.036, 5.193], [3.131, 4.369, 11.361], [0.008, 2.388, 6.745], [5.906, 0.188, 12.089], [8.32, 7.258, 11.614], [0.921, 5.85, 11.736], [3.343, 6.93, 11.383], [0.559, 6.25, 8.56], [9.084, 4.483, 5.792], [5.018, 9.468, 11.525], [1.488, 8.949, 7.363], [4.696, 4.019, 9.412], [8.576, 0.774, 6.212], [6.12, 1.372, 5.53], [6.996, 5.216, 7.493], [7.029, 0.372, 6.466], [2.299, 5.732, 10.938], [2.605, 8.134, 6.477], [6.599, 0.377, 8.091], [6.583, 7.89, 6.02], [1.871, 2.005, 18.024], [0.432, 7.694, 18.01], [6.555, 5.707, 23.442], [1.636, 0.459, 21.636], [1.7, 5.835, 18.145], [2.747, 9.206, 21.918], [8.033, 4.07, 17.851], [9.413, 3.957, 21.438], [9.354, 0.203, 14.619], [9.64, 1.528, 15.922], [2.933, 2.285, 19.789], [9.311, 4.037, 19.364], [4.112, 2.209, 23.407], [9.422, 7.322, 19.298], [0.16, 0.455, 23.024], [4.166, 0.46, 21.442], [9.361, 2.208, 23.398], [2.75, 2.208, 21.927], [7.997, 5.706, 21.915], [9.36, 5.711, 23.394], [6.556, 9.202, 23.443], [0.14, 5.567, 19.388], [1.304, 2.207, 23.45], [5.411, 0.453, 23.027], [4.163, 3.956, 21.443], [8.378, 7.012, 17.621], [5.61, 3.566, 14.304], [6.882, 3.954, 21.636], [4.522, 7.616, 19.293], [5.41, 7.454, 23.021], [5.396, 5.691, 19.262], [5.411, 3.955, 23.028], [7.998, 2.206, 21.92], [1.112, 1.138, 16.292], [8.118, 5.762, 19.824], [1.633, 3.957, 21.637], [3.144, 7.115, 17.692], [6.392, 5.724, 15.809], [9.41, 7.455, 21.431], [6.883, 0.455, 21.633], [5.461, 3.783, 17.49], [3.434, 0.724, 17.672], [6.934, 2.244, 17.903], [0.158, 3.956, 23.026], [6.005, 9.316, 16.314], [2.747, 5.708, 21.921], [1.302, 5.709, 23.444], [9.414, 0.46, 21.436], [2.887, 5.585, 19.81], [4.161, 7.454, 21.437], [6.555, 2.203, 23.447], [4.614, 0.36, 19.344], [8.241, 2.179, 19.736], [0.912, 0.312, 18.869], [9.549, 0.524, 19.324], [5.548, 2.231, 19.461], [7.4, 8.616, 14.981], [5.813, 7.744, 17.601], [4.174, 8.949, 12.797], [0.158, 7.456, 23.018], [8.757, 9.222, 19.673], [1.63, 7.457, 21.626], [4.113, 9.204, 23.393], [7.997, 9.205, 21.913], [4.263, 3.927, 19.262], [4.117, 9.21, 15.831], [6.881, 7.456, 21.625], [1.304, 9.203, 23.443], [6.762, 5.748, 17.736], [9.362, 9.207, 23.388], [4.111, 5.709, 23.398], [0.051, 2.788, 18.432], [6.863, 5.564, 13.56], [8.315, 9.896, 12.894], [3.099, 9.176, 19.636], [6.081, 0.378, 17.649], [2.871, 2.695, 14.826], [8.738, 0.756, 17.529], [0.633, 5.528, 16.299], [0.059, 3.214, 14.865], [6.606, 2.16, 14.521], [5.617, 9.219, 19.738], [1.688, 10.088, 12.948], [4.171, 4.713, 15.58], [2.064, 9.256, 17.363], [3.593, 0.457, 14.578], [5.82, 0.616, 14.867], [2.727, 4.0, 17.699], [10.059, 6.866, 11.43], [5.088, 2.444, 11.371], [10.005, 0.414, 11.668], [9.394, 7.659, 15.75]]}, "run_times": ["melt and quench of 2 cells with the learned potential PET-MAD, 64 runs (164 atoms): 2,437 to 4,564 s each on 4 vCPUs (AMD EPYC, Intel Xeon).", "r²SCAN relaxation, 128 runs (164 atoms): 139 to 1,220 s each on 16 vCPUs (AMD EPYC, Intel Xeon).", "HSE06 single point, 4 runs (164 atoms): 522 to 1,167 s each on 16 vCPUs (AMD EPYC, Intel Xeon)."]}